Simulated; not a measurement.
{"material": "NbPtSi on Ga₂AsSb(110)", "family": "metallic compounds on III–V and II–VI semiconductors", "design": {"semiconductor": "Ga2AsSb", "face": "(110)", "contact": "NbPtSi"}, "name": "NbPtSi on Ga₂AsSb(110)", "semiconductor": "Ga2AsSb", "semiconductor_face": "(110)", "contact": "NbPtSi", "contact_structure": "relaxed from COD 1522281", "contact_space_group": "Pnma", "spin": "none, so any magnetic order is left out", "terminating_element": null, "segregated_element": null, "method": "Periodic cells of alternating semiconductor and contact, each with two interfaces and its own orientation of the contact, which takes the strain. The learned potential PET-MAD chose each cell's endings and arrangement. Our DFT code then relaxed all but the semiconductor's middle in r²SCAN (PAW, 480 eV). A barrier joins r²SCAN's Fermi level to the bulk's HSE06 band edges through the electrostatic potential in that middle, with spin–orbit coupling in the valence edge. It and the interface energy are means of the cell's two interfaces. The interface energy is against the bulk semiconductor and the strained contact, whose strain energy is the learned potential's, at the chemical potentials given, which are in the middle of any range that is left free, and against the pure element for any added atoms. That with no reservoir has each cell at the potentials that favour it least, of those that the two crystals allow with the difference between the two mixed elements held as given. A relaxation has settled once its forces are under 0.12 eV/Å and the next step promises under 0.03 eV, or once they are under 0.35 eV/Å and two steps have gained under 0.03 eV.", "check_against_measurements": {"summary": "This method failed its comparison with measurements on such contacts. Against 47 published barriers of cleanly laid contacts on III–V crystals, nearly all pure metals and two on an antimony-covered face, it was 0.30 eV off (root mean square), and 0.19 eV too low on average. The difference between two contacts on one crystal was 0.22 eV off, which is worse than the 0.17 eV of predicting none, though the difference between two semiconductors under one metal did beat that. These compounds, the ordered alloys and interface energies are unchecked. So these values are this method's, and aren't known to be a real contact's.", "properties": {}}, "notes": ["with one cell, the barrier is that of the arrangement found, and another search could give a different one", "arsenic's chemical potential is against its layers as r²SCAN relaxed them, which lie much further apart than in grey arsenic", "every interface is clean and at 0 K; the search lets the outer 3 to 4 Å of each crystal mix, which for a reactive metal can take up most or all of the contact, as that may be only 11 Å thick", "the search is short and can miss the lowest arrangement, and the barriers have no image lowering or band bending", "the k-mesh is shifted to leave out the zone's centre, so states at a band's very edge aren't sampled; a negative barrier means that the Fermi level lies in the band, and its size is rough", "VASP supplied the band edges' small steps from the k-mesh to the true extrema, and the spin–orbit shift", "the two mixed elements' chemical potentials differ as the energies of formation of GaAs and GaSb do, or as nearly as the contact allows", "Ga₂AsSb is an ordered crystal, which stands for the alloy with equal parts", "a parent compound's calculated gap is 0.2 to 0.4 eV too narrow, so this crystal's is probably narrower than the real alloy's"], "caution": "Some of these results are doubtful; see the notes after them.", "electron_barrier_eV": -0.07, "hole_barrier_eV": 0.49, "hse06_band_gap_eV": 0.41, "interface_energy_J_per_m2": 0.91, "interface_energy_with_no_reservoir_J_per_m2": 1.56, "values_are": "means over the cells", "cells_without_a_result": 0, "barrier_standard_error_eV": 0.14, "barrier_standard_error_is": "from the 0.14 eV by which such a contact's cells usually scatter", "chemical_potentials_against_the_elements_eV": {"Ga": -0.2, "As": -0.63, "Sb": -0.2, "Nb": -0.86, "Pt": -0.86, "Si": -0.86}, "cells": [{"contact_face": "(101)", "contact_strains_percent": [4.2, -5.3], "area_angstrom2": 74.0, "formula": "As18Ga39Nb24Pt28Sb21Si25", "electron_barrier_eV": -0.07, "hole_barrier_eV": 0.49, "interface_energy_J_per_m2": 0.91, "rough_electron_barriers_at_the_semiconductors_upper_and_lower_faces_from_the_field_in_its_middle_eV": [-0.14, -0.01], "k_mesh": [4, 4, 1], "largest_force_eV_per_angstrom": 0.05, "relaxation_settled": true, "thickest_mixed_layer_angstrom": 0.0, "contact_atoms": 77, "contact_atoms_over_3.6_angstrom_from_the_semiconductors": 56, "structure_from_the_learned_potential": {"lattice_angstrom": [[4.176, 5.905, 0.0], [-8.351, 5.905, 0.0], [-1.954, 1.111, 43.327]], "species": ["Nb", "Nb", "Si", "Si", "Nb", "Nb", "Pt", "Pt", "Si", "Pt", "Si", "Pt", "Si", "Pt", "Pt", "Pt", "Pt", "Sb", "Sb", "Ga", "Ga", "Sb", "Ga", "Ga", "As", "As", "Ga", "As", "Ga", "Ga", "Ga", "Ga", "Sb", "Sb", "Sb", "As", "Ga", "As", "Ga", "As", "Ga", "Ga", "Sb", "Ga", "Sb", "Ga", "Sb", "As", "Ga", "As", "Ga", "As", "Ga", "Ga", "Sb", "Ga", "Sb", "Ga", "Sb", "As", "Ga", "As", "Ga", "As", "Ga", "Ga", "Sb", "Ga", "Sb", "Ga", "Sb", "As", "As", "As", "Ga", "Ga", "Ga", "Ga", "Sb", "Ga", "Ga", "Sb", "Sb", "Ga", "As", "Ga", "As", "As", "Ga", "Sb", "Ga", "Sb", "Ga", "Ga", "Sb", "Pt", "Pt", "Si", "Si", "Pt", "Pt", "Nb", "Nb", "Nb", "Si", "Si", "Nb", "Si", "Si", "Nb", "Nb", "Nb", "Nb", "Pt", "Pt", "Si", "Si", "Pt", "Pt", "Pt", "Pt", "Si", "Si", "Pt", "Pt", "Nb", "Nb", "Si", "Si", "Nb", "Nb", "Nb", "Nb", "Si", "Si", "Nb", "Nb", "Pt", "Pt", "Si", "Si", "Pt", "Pt", "Pt", "Pt", "Si", "Si", "Pt", "Pt", "Nb", "Nb", "Si", "Si", "Nb", "Nb"], "cartesian_positions_angstrom": [[-2.12, 4.554, -15.652], [-0.107, 7.442, -15.577], [-4.851, 4.303, -15.466], [-2.796, 7.175, -15.384], [-7.128, 5.944, -15.393], [-5.069, 8.776, -15.366], [0.31, 2.824, -15.031], [2.351, 5.799, -14.973], [-1.878, 2.205, -14.329], [-2.445, 9.245, -14.213], [0.15, 5.048, -14.227], [-4.57, 6.239, -14.052], [-4.284, 10.523, -13.485], [-3.611, 3.51, -13.36], [-1.777, 5.938, -13.179], [1.886, 3.873, -12.941], [-0.143, 1.035, -12.947], [-6.091, 7.37, -12.003], [-1.509, 8.255, -11.993], [-3.723, 5.43, -11.665], [0.192, 5.416, -11.577], [1.772, 7.779, -11.508], [3.128, 5.327, -11.258], [-2.0, 9.13, -9.505], [0.063, 4.355, -9.337], [-4.116, 4.639, -9.32], [-6.261, 8.716, -9.522], [-4.26, 10.228, -9.276], [-2.099, 3.196, -9.275], [0.002, 5.792, -7.307], [-4.214, 11.685, -7.27], [-4.144, 5.917, -7.223], [-2.04, 7.462, -7.41], [2.074, 7.38, -7.309], [-6.305, 7.336, -7.299], [-4.176, 4.429, -5.22], [-2.088, 8.96, -5.22], [-4.176, 10.334, -5.22], [2.088, 3.055, -5.22], [0.0, 4.429, -5.22], [-2.088, 3.055, -5.22], [-4.176, 5.803, -3.132], [-2.088, 7.381, -3.132], [-4.176, 11.708, -3.132], [-6.264, 7.381, -3.132], [0.0, 5.803, -3.132], [2.088, 7.381, -3.132], [-4.176, 4.429, -1.044], [-2.088, 8.96, -1.044], [-4.176, 10.334, -1.044], [2.088, 3.055, -1.044], [0.0, 4.429, -1.044], [-2.088, 3.055, -1.044], [-4.176, 5.803, 1.044], [-2.088, 7.381, 1.044], [-4.176, 11.708, 1.044], [-6.264, 7.381, 1.044], [0.0, 5.803, 1.044], [2.088, 7.381, 1.044], [-4.176, 4.429, 3.132], [-2.088, 8.96, 3.132], [-4.176, 10.334, 3.132], [2.088, 3.055, 3.132], [0.0, 4.429, 3.132], [-2.088, 3.055, 3.132], [-4.176, 5.803, 5.22], [-2.088, 7.381, 5.22], [-4.176, 11.708, 5.22], [-6.264, 7.381, 5.22], [0.0, 5.803, 5.22], [2.088, 7.381, 5.22], [-4.196, 10.306, 7.286], [-4.158, 4.435, 7.322], [-0.002, 4.433, 7.322], [-6.281, 8.958, 7.279], [-2.089, 3.051, 7.312], [-2.072, 8.957, 7.322], [-4.278, 11.722, 9.316], [-6.297, 7.261, 9.273], [-4.134, 5.819, 9.406], [0.031, 5.808, 9.412], [-2.044, 7.386, 9.445], [2.057, 7.448, 9.461], [-6.341, 8.862, 11.267], [-4.256, 10.226, 11.296], [-2.019, 9.13, 11.388], [0.029, 4.425, 11.498], [-4.114, 4.594, 11.579], [-2.073, 3.141, 11.569], [-6.39, 7.378, 13.536], [-4.583, 10.523, 13.696], [2.123, 7.439, 13.676], [0.585, 5.143, 13.836], [-4.267, 5.648, 13.943], [-2.274, 8.673, 13.974], [-0.004, 0.647, 15.191], [2.058, 3.558, 15.211], [-0.27, 7.331, 15.244], [-2.371, 4.435, 15.274], [-4.687, 3.846, 15.752], [-2.656, 6.767, 15.777], [-3.559, 9.722, 16.282], [-5.665, 6.79, 16.298], [-0.22, 5.104, 16.52], [0.422, 2.519, 16.563], [2.547, 5.432, 16.534], [-2.268, 2.186, 16.531], [-5.719, 4.59, 17.824], [-3.635, 7.563, 17.847], [-0.897, 7.813, 17.883], [-3.002, 4.869, 17.905], [-7.934, 6.2, 18.106], [-5.872, 9.12, 18.137], [1.569, 6.084, 18.615], [-0.548, 3.142, 18.657], [-0.707, 5.483, 19.169], [-2.81, 2.519, 19.181], [-3.267, 9.524, 19.247], [-5.349, 6.544, 19.252], [-2.568, 6.799, 20.06], [-4.664, 3.838, 20.065], [3.225, 4.921, 20.144], [1.134, 1.96, 20.153], [0.957, 4.306, 20.778], [-1.138, 1.351, 20.785], [0.031, 7.165, 21.209], [-2.049, 4.212, 21.205], [-2.192, 8.742, 21.413], [-4.268, 5.78, 21.407], [-4.97, 8.495, 21.469], [-7.061, 5.544, 21.478], [2.786, 5.228, 22.78], [0.693, 2.275, 22.791], [-0.017, 4.999, 22.846], [-2.118, 2.038, 22.855], [-2.253, 6.579, 23.042], [-4.349, 3.608, 23.05], [-3.16, 9.426, 23.498], [-5.243, 6.462, 23.485], [-5.411, 8.798, 24.127], [-7.496, 5.851, 24.141], [0.338, 6.945, 24.203], [-1.739, 4.003, 24.18], [1.106, 4.222, 24.986], [-1.001, 1.25, 24.983], [-1.557, 8.276, 25.08], [-3.626, 5.323, 25.045], [-3.829, 7.669, 25.71], [-5.898, 4.701, 25.723], [-4.667, 10.488, 26.199], [-6.752, 7.555, 26.207], [1.459, 6.163, 26.354], [-0.634, 3.23, 26.29], [-1.402, 5.971, 26.37], [-3.463, 2.993, 26.327]]}, "structure_relaxed_in_r2scan": {"lattice_angstrom": [[4.176, 5.905, 0.0], [-8.351, 5.905, 0.0], [-1.937, 1.099, 43.315]], "species": ["Nb", "Nb", "Si", "Si", "Nb", "Nb", "Pt", "Pt", "Si", "Pt", "Si", "Pt", "Si", "Pt", "Pt", "Pt", "Pt", "Sb", "Sb", "Ga", "Ga", "Sb", "Ga", "Ga", "As", "As", "Ga", "As", "Ga", "Ga", "Ga", "Ga", "Sb", "Sb", "Sb", "As", "Ga", "As", "Ga", "As", "Ga", "Ga", "Sb", "Ga", "Sb", "Ga", "Sb", "As", "Ga", "As", "Ga", "As", "Ga", "Ga", "Sb", "Ga", "Sb", "Ga", "Sb", "As", "Ga", "As", "Ga", "As", "Ga", "Ga", "Sb", "Ga", "Sb", "Ga", "Sb", "As", "As", "As", "Ga", "Ga", "Ga", "Ga", "Sb", "Ga", "Ga", "Sb", "Sb", "Ga", "As", "Ga", "As", "As", "Ga", "Sb", "Ga", "Sb", "Ga", "Ga", "Sb", "Pt", "Pt", "Si", "Si", "Pt", "Pt", "Nb", "Nb", "Nb", "Si", "Si", "Nb", "Si", "Si", "Nb", "Nb", "Nb", "Nb", "Pt", "Pt", "Si", "Si", "Pt", "Pt", "Pt", "Pt", "Si", "Si", "Pt", "Pt", "Nb", "Nb", "Si", "Si", "Nb", "Nb", "Nb", "Nb", "Si", "Si", "Nb", "Nb", "Pt", "Pt", "Si", "Si", "Pt", "Pt", "Pt", "Pt", "Si", "Si", "Pt", "Pt", "Nb", "Nb", "Si", "Si", "Nb", "Nb"], "cartesian_positions_angstrom": [[-2.087, 4.58, -15.627], [-0.077, 7.411, -15.617], [-4.849, 4.3, -15.474], [-2.766, 7.196, -15.423], [-7.097, 5.972, -15.389], [-5.071, 8.757, -15.366], [0.292, 2.847, -14.997], [2.377, 5.802, -14.975], [-1.895, 2.199, -14.316], [-2.458, 9.269, -14.202], [0.184, 5.08, -14.217], [-4.525, 6.247, -14.082], [-4.306, 10.542, -13.521], [-3.681, 3.457, -13.391], [-1.757, 5.9, -13.136], [1.889, 3.891, -12.936], [-0.153, 1.034, -12.948], [-6.09, 7.37, -12.074], [-1.554, 8.229, -11.989], [-3.733, 5.375, -11.707], [0.213, 5.394, -11.568], [1.761, 7.81, -11.488], [3.128, 5.338, -11.258], [-1.999, 9.125, -9.5], [0.059, 4.355, -9.322], [-4.127, 4.648, -9.32], [-6.268, 8.672, -9.531], [-4.282, 10.213, -9.258], [-2.109, 3.213, -9.267], [0.004, 5.786, -7.3], [-4.236, 11.679, -7.264], [-4.145, 5.919, -7.218], [-2.038, 7.464, -7.401], [2.067, 7.387, -7.308], [-6.317, 7.324, -7.289], [-4.176, 4.429, -5.22], [-2.088, 8.96, -5.22], [-4.176, 10.334, -5.22], [2.088, 3.055, -5.22], [0.0, 4.429, -5.22], [-2.088, 3.055, -5.22], [-4.176, 5.803, -3.132], [-2.088, 7.381, -3.132], [-4.176, 11.708, -3.132], [-6.264, 7.381, -3.132], [0.0, 5.803, -3.132], [2.088, 7.381, -3.132], [-4.176, 4.429, -1.044], [-2.088, 8.96, -1.044], [-4.176, 10.334, -1.044], [2.088, 3.055, -1.044], [0.0, 4.429, -1.044], [-2.088, 3.055, -1.044], [-4.176, 5.803, 1.044], [-2.088, 7.381, 1.044], [-4.176, 11.708, 1.044], [-6.264, 7.381, 1.044], [0.0, 5.803, 1.044], [2.088, 7.381, 1.044], [-4.176, 4.429, 3.132], [-2.088, 8.96, 3.132], [-4.176, 10.334, 3.132], [2.088, 3.055, 3.132], [0.0, 4.429, 3.132], [-2.088, 3.055, 3.132], [-4.176, 5.803, 5.22], [-2.088, 7.381, 5.22], [-4.176, 11.708, 5.22], [-6.264, 7.381, 5.22], [0.0, 5.803, 5.22], [2.088, 7.381, 5.22], [-4.208, 10.312, 7.285], [-4.16, 4.444, 7.317], [-0.008, 4.439, 7.309], [-6.295, 8.957, 7.281], [-2.093, 3.049, 7.323], [-2.081, 8.966, 7.328], [-4.294, 11.718, 9.318], [-6.311, 7.261, 9.268], [-4.14, 5.824, 9.402], [0.034, 5.806, 9.397], [-2.044, 7.391, 9.436], [2.052, 7.466, 9.477], [-6.395, 8.861, 11.266], [-4.287, 10.202, 11.28], [-2.029, 9.12, 11.394], [0.004, 4.458, 11.484], [-4.135, 4.618, 11.573], [-2.091, 3.16, 11.595], [-6.439, 7.412, 13.548], [-4.609, 10.555, 13.675], [2.112, 7.465, 13.708], [0.55, 5.137, 13.853], [-4.293, 5.677, 13.965], [-2.302, 8.704, 13.988], [-0.002, 0.646, 15.17], [2.072, 3.559, 15.191], [-0.281, 7.339, 15.27], [-2.365, 4.435, 15.284], [-4.685, 3.849, 15.715], [-2.674, 6.776, 15.755], [-3.587, 9.746, 16.28], [-5.686, 6.798, 16.304], [-0.213, 5.108, 16.497], [0.379, 2.552, 16.539], [2.486, 5.475, 16.533], [-2.272, 2.19, 16.531], [-5.699, 4.569, 17.813], [-3.609, 7.551, 17.842], [-0.866, 7.808, 17.898], [-2.987, 4.86, 17.911], [-7.901, 6.194, 18.051], [-5.851, 9.091, 18.079], [1.571, 6.084, 18.654], [-0.54, 3.145, 18.673], [-0.705, 5.48, 19.179], [-2.786, 2.515, 19.205], [-3.234, 9.501, 19.231], [-5.302, 6.51, 19.234], [-2.578, 6.809, 20.088], [-4.667, 3.846, 20.09], [3.239, 4.911, 20.11], [1.155, 1.954, 20.106], [0.988, 4.287, 20.779], [-1.102, 1.329, 20.781], [0.044, 7.162, 21.202], [-2.039, 4.212, 21.207], [-2.193, 8.747, 21.422], [-4.271, 5.786, 21.427], [-4.968, 8.493, 21.454], [-7.054, 5.549, 21.462], [2.811, 5.218, 22.781], [0.713, 2.259, 22.773], [0.008, 4.983, 22.827], [-2.09, 2.028, 22.828], [-2.239, 6.57, 23.041], [-4.326, 3.606, 23.047], [-3.159, 9.44, 23.489], [-5.258, 6.478, 23.487], [-5.401, 8.804, 24.132], [-7.486, 5.847, 24.16], [0.39, 6.917, 24.166], [-1.696, 3.977, 24.167], [1.089, 4.209, 24.986], [-1.0, 1.273, 24.974], [-1.526, 8.268, 25.035], [-3.607, 5.31, 25.033], [-3.787, 7.647, 25.637], [-5.854, 4.677, 25.706], [-4.64, 10.481, 26.188], [-6.727, 7.535, 26.218], [1.484, 6.155, 26.341], [-0.648, 3.238, 26.302], [-1.363, 5.958, 26.361], [-3.45, 2.977, 26.325]]}}], "notes_on_the_results": {"notes": ["at electron barriers under 0.19 eV the Fermi level is inside r²SCAN's own conduction band, whose electrons may hold the barrier up", "the search could add or remove atoms at the chemical potentials given, as if from a reservoir, and the interface energy includes what that gained; had the two crystals been their only source, with pure elements left over or the alloy's proportions shifted, the same cells would give 1.56 J/m², or less if those elements reacted in turn"]}, "run_times": ["structure search with the learned potential PET-MAD (155 atoms): 747 s on 16 vCPUs (AMD EPYC).", "r²SCAN relaxation in our DFT code (155 atoms): 242 s on 16 vCPUs (AMD EPYC).", "r²SCAN single point in our DFT code (155 atoms): 793 s on 60 vCPUs (AMD EPYC)."]}